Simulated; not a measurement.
{"what": "The least recoil energy that knocks Cl off a surface, as in sputtering and in the ion step of plasma atomic layer etching", "surface": "bare amorphous InGaZnO₄, then modified (O replaced by 2 Cl: 1 in the cell, or 0.9 per nm²)", "kick": "It's given to the Cl atom, along the outward normal.", "series": "Other records change the material, its ending, the modifier, its coverage, the kicked atoms or the angle.", "method": "Born–Oppenheimer molecular dynamics in plane-wave PAW DFT, with r²SCAN in VASP, a cutoff of 400 eV and no dipole correction. It has Γ alone, Gaussian smearing of 0.08 eV, whose free energy it follows, and the PAW files Cl, Ga_d, H, In_d, O and Zn.", "search": "The kicked atoms are given one common velocity, and the rest start still, at 0 K. Velocity Verlet moves them on VASP's forces, with no thermostat and a time step that keeps each move under about 0.1 Å. As bonds stretch, the electrons are solved again from spin-polarised starts, and a lower state is taken. A trial near the threshold then goes back to about where that state became the lower. The energy that it still gains is added to the outward motion of the kicked atoms and their ligands. A trial ends once the leading atom has turned back, or has come clear, with whatever it carries, by 2.5 Å more than the covalent radii's sum and at least 4 Å, or by 0.8 Å less once it's over the whole slab and pulled by under 0.2 eV/Å. One that does neither in 1.6 ps or 700 steps, or that nears the slab's next image, counts as not leaving. One that is clear counts as leaving if it has energy to spare. That is its kinetic energy along the normal, less the binding that remains and the numerical drift of the total energy, of which a hot molecule, or one with atoms that weren't kicked, is charged only its rise's share. The binding comes from the slab and the fragment calculated apart, each neutral and as it stands. Kicks are tried until one that takes it off and one that doesn't lie within 6%. That assumes that a stronger kick never does less, which can fail where the atom runs into others or can take them with it. Where that seemed likely, a weaker kick was tried too.", "limits": "This is one site and one direction, and counts only the first flight. What leaves is taken to be neutral, and the electrons stay in their lowest state that was found. Their total spin is free to change, which a real flight may be too quick for, and would then cost more. There are no vibrations, which would spread the threshold, and no spin–orbit coupling, which would lower it for a heavy open-shell atom. It isn't the ion energy at which sputtering begins, since an ion passes on only part of its energy, and that has to be turned outwards.", "check_against_measurements": "Three thresholds in r²SCAN were checked against electron-beam damage. A threshold's largest part is the energy to free an atom, which was checked by 24 elements' cohesive energies, without zero-point or spin–orbit terms. In r²SCAN those are a mean of 0.36 eV (6%) off, and the differences between elements 0.51 eV (25%), of which 94% have the right sign. The three thresholds meet the marks that were set beforehand, and those differences miss theirs, of 20%. Neither check has a surface of this sort, so it's unchecked.", "slab": "Ga₁₂In₁₂Zn₁₂Cl₂H₆O₅₀, over 116 Å². The slab was cut from a glass that the learned potential PET-MAD-S 1.6 quenched from the melt, and that r²SCAN+rVV10 relaxed to zero stress. Its lower part is held, and carries three split water molecules. That potential placed the water, and annealed the slab, and r²SCAN+rVV10 then chose among several forms. Of the surface before its modification: This is one patch of 1.2 nm² of one glass, whose sites differ from each other and from other patches'. The modified layer is the lowest, in r²SCAN+rVV10 in our DFT code, of those that learned potentials proposed after 5,290 trial structures. A plasma leaves a layer that is less ordered, and often thicker. Its lattice is r²SCAN+rVV10's, from our DFT code. Its free atoms were relaxed in r²SCAN in VASP, to a largest force of 0.03 eV/Å.", "threshold_in_r²SCAN": {"eV": 7.18, "between_eV": [6.985, 7.369], "found": "as the middle of those two kicks, to within 2.7%", "the_Cl_leaves_just_above_it_as": "Cl", "ratio_to_the_frozen_removal_energy": 1.42}, "the_kicked_atoms": {"about": "In r²SCAN, before the kick. Bonds are judged by distance, up to 1.25 times the covalent radii's sum, but none is counted between a compound's cations, and only one for an H on a non-metal. Bader's charges scatter by about 0.1 e between like atoms.", "kicked_mass_Da": 35.5, "depth_of_the_Cl_under_the_highest_atom_Å": 1.61, "bonds_to_the_rest_Å": {"Cl–Zn": [2.34, 2.5, 2.51]}, "Bader_charges_e": {"the_kicked_Cl": -0.61, "mean_of_the_atoms_that_hold_it": {"Zn": 1.26}}, "the_slab's_gap_on_these_k_points_eV": 1.91}, "frozen_removal_energy": {"about": "The energy to take the kicked atoms far away with every atom frozen, theirs and the slab's, as single points on the r²SCAN structure. The slab and the free atoms are each neutral, and each the lowest that a few starting spins led to. The other methods start from r²SCAN's electronic states, and only rVV10 has long-range dispersion. Nothing relaxes, so it's more than a desorption energy.", "eV": {"r²SCAN": 5.05, "r²SCAN+rVV10": 5.18, "PBEsol": 5.04, "RPBE": 4.37, "HSE06": 4.99}, "the_methods": "agree that it costs energy", "spread_eV": 0.82, "spread_%_of_r²SCAN's": 16.2, "moments_in_r²SCAN_μB": {"free Cl": 1, "the slab that is left": 1.0}}, "trials_in_r²SCAN": [{"kick_eV": 6.985, "outcome": "the Cl turned back", "after_fs": 273, "steps_calculated": 106, "highest_rise_Å": 5.4, "gained_by_changes_of_spin_state_eV": 0.01, "drift_of_the_total_energy_%_of_the_kick": 1.5}, {"kick_eV": 7.369, "outcome": "Cl leaves", "after_fs": 153, "steps_calculated": 68, "highest_rise_Å": 5.6, "kinetic_energy_along_the_normal_eV": 0.86, "binding_that_remains_eV": 0.6, "spare_eV": 0.2, "gained_by_changes_of_spin_state_eV": 0.03, "drift_of_the_total_energy_%_of_the_kick": 0.9}], "the_slowest_flight_that_left": {"about": "In r²SCAN, after the kick of 7.369 eV. The rise, the kinetic energy and the pull are along the normal, for the centre of mass of the kicked atoms with any ligands that hung on them, less any that have broken away. Their moment is that within the PAW spheres, which hold only part of it.", "columns": ["fs", "rise_Å", "kinetic_energy_eV", "the_cell's_potential_energy_eV", "pull_back_eV_per_Å", "moment_μB"], "rows": [[8.48, 0.53, 6.93, 0.44, 1.42, 0.0], [17.5, 1.07, 6.02, 1.31, 1.87, 0.0], [25.58, 1.51, 5.17, 2.07, 1.91, 0.0], [36.12, 2.04, 4.19, 2.92, 1.78, 0.0], [47.77, 2.57, 3.31, 3.61, 1.56, 0.0], [60.7, 3.08, 2.57, 4.16, 1.32, 0.0], [72.56, 3.5, 2.06, 4.55, 1.12, 0.0], [90.94, 4.07, 1.53, 4.93, 0.76, 0.32], [108.17, 4.54, 1.23, 5.17, 0.54, 0.37], [129.17, 5.06, 1.0, 5.36, 0.33, 0.4], [150.17, 5.53, 0.88, 5.42, 0.23, 0.39]], "hardest_pull_eV_per_Å": 1.92, "at_a_rise_of_Å": 1.42, "as_Cl_comes_clear": {"angle_from_the_normal_deg": 36, "kinetic_energy_of_its_sideways_motion_eV": 0.44, "kinetic_energy_of_the_slab_eV": 0.7, "largest_move_of_an_atom_of_the_slab_Å": 0.9}}, "least_energy_of_a_particle_that_could_give_the_kick": {"about": "By the kinematics of one elastic head-on collision, from the r²SCAN threshold. They hold only for one direct hit from behind the atom, as by an electron that has crossed a thin foil, and aren't thresholds for a plasma's ions.", "an_ion_eV": {"He": 19.7, "Ne": 7.76, "Ar": 7.2, "Kr": 8.59, "Xe": 10.7}, "an_electron_keV": 105.0}, "tests_of_the_method": {"The frozen removal energy in r²SCAN on a shifted 2×2 mesh": {"eV": 5.17, "difference_eV": 0.12, "difference_%": 2.4}}, "structure": {"about": "In Å, with atoms counted from 0.", "cell": [[10.829, 0.0, 0.0], [0.318, 10.751, 0.0], [0.0, 0.0, 25.8]], "symbols": ["O", "O", "Zn", "Zn", "O", "In", "In", "O", "O", "O", "Zn", "O", "O", "In", "Ga", "Ga", "O", "O", "O", "O", "O", "Zn", "O", "In", "In", "O", "O", "O", "O", "In", "O", "In", "Zn", "O", "Ga", "Zn", "In", "O", "Zn", "O", "O", "H", "H", "O", "H", "H", "O", "H", "H", "In", "O", "O", "O", "O", "Ga", "O", "O", "Zn", "O", "O", "Ga", "O", "O", "O", "O", "Ga", "Ga", "In", "Zn", "Zn", "In", "In", "Ga", "O", "O", "O", "O", "Ga", "O", "O", "Zn", "O", "Zn", "O", "O", "O", "O", "O", "Ga", "O", "Ga", "Ga", "Cl", "Cl"], "positions": [[8.868, 9.608, 3.05], [4.489, 2.702, 5.114], [3.717, 7.121, 3.902], [6.086, 3.032, 4.03], [6.423, 4.947, 3.963], [3.377, 4.463, 5.578], [2.622, 1.39, 5.402], [1.716, 3.176, 5.243], [3.888, 10.652, 4.162], [0.259, 7.92, 5.051], [0.766, 6.134, 4.088], [2.601, 5.678, 4.016], [10.501, 5.272, 5.447], [7.698, 0.346, 4.124], [4.83, 9.322, 5.173], [9.493, 8.29, 4.071], [5.386, 7.717, 4.442], [3.435, 8.628, 6.243], [8.09, 4.944, 6.619], [6.345, 10.305, 5.376], [8.415, 7.617, 5.45], [1.709, 9.127, 5.236], [9.246, 10.39, 5.787], [6.727, 6.307, 5.645], [10.23, 7.105, 6.838], [7.258, 2.042, 5.269], [2.184, 5.177, 7.183], [3.678, 0.929, 7.12], [9.913, 2.411, 6.734], [0.573, 3.853, 6.89], [4.987, 5.459, 6.582], [7.68, 9.351, 6.783], [4.381, 7.154, 7.381], [0.994, 0.127, 5.881], [10.218, 0.599, 6.681], [8.079, 2.971, 6.749], [5.629, 1.426, 6.6], [6.286, 7.765, 7.385], [2.419, 8.978, 7.968], [6.467, 2.804, 7.964], [10.09, 6.826, 2.95], [9.985, 6.903, 2.0], [9.552, 5.044, 5.396], [6.706, 1.677, 2.732], [6.159, 1.301, 2.038], [6.772, 5.285, 3.134], [2.513, 8.651, 3.381], [1.832, 8.44, 2.737], [3.297, 10.146, 3.561], [2.376, 5.402, 9.248], [0.606, 8.441, 7.978], [3.265, 7.348, 8.961], [10.435, 5.52, 8.191], [7.169, 5.68, 9.183], [10.213, 9.263, 9.112], [8.829, 8.305, 8.211], [6.582, 0.074, 8.014], [5.703, 4.566, 8.297], [2.952, 10.201, 9.369], [1.517, 2.435, 8.411], [2.958, 1.275, 8.831], [10.018, 0.297, 8.541], [4.261, 4.549, 9.61], [4.41, 1.652, 9.913], [9.012, 3.401, 9.314], [8.697, 4.983, 8.424], [7.211, 7.538, 9.142], [6.491, 1.19, 9.692], [4.098, 8.673, 10.135], [9.112, 0.238, 11.892], [1.955, 3.084, 12.277], [10.671, 2.054, 9.653], [4.71, 3.27, 10.875], [7.329, 7.844, 13.025], [8.456, 7.814, 10.627], [1.459, 1.52, 10.993], [10.376, 6.85, 12.697], [8.31, 3.409, 11.075], [7.624, 10.681, 11.258], [1.222, 4.737, 10.843], [0.259, 8.539, 12.479], [9.48, 2.026, 11.434], [1.783, 10.404, 10.951], [3.917, 3.299, 12.467], [6.566, 2.904, 10.966], [5.945, 8.502, 10.225], [8.886, 4.955, 11.881], [10.765, 9.641, 10.861], [8.548, 6.771, 12.196], [0.543, 3.91, 13.43], [7.173, 8.939, 11.57], [10.799, 5.11, 12.231], [2.74, 8.7, 12.244], [-0.507, 10.18, 13.852]], "held_atoms": [0, 1, 2, 3, 4, 5, 6, 7, 8, 9, 10, 11, 12, 13, 14, 15, 16, 17, 18, 19, 20, 21, 22, 23, 24, 25, 26, 27, 28, 29, 30, 31, 32, 33, 34, 35, 36, 37, 38, 39, 40, 41, 42, 43, 44, 45, 46, 47, 48], "kicked_atoms": [92], "direction_of_the_kick": [0, 0, 1], "moves_of_over_0.2_Å_by_the_end_of_the_trial_at_7.369_eV": {"Ga 54": [0.06, -0.14, 0.2], "Zn 68": [0.22, 0.15, -0.43], "O 76": [0.2, 0.02, 0.13], "Zn 80": [0.06, -0.03, 0.9], "Zn 82": [-0.2, 0.06, -0.09], "O 87": [-0.01, 0.0, 0.29], "Ga 88": [0.23, 0.11, -0.02], "Cl 92": [-1.7, 0.27, 5.6], "Cl 93": [-0.16, 0.08, 0.33]}}, "run_times": ["r²SCAN relaxation in VASP (94 atoms): 1,030 s on 16 vCPUs (AMD EPYC).", "single point in VASP (r²SCAN), 5 runs (93 to 94 atoms): 118 to 1,105 s each on 16 vCPUs (AMD EPYC, Intel Xeon).", "single points of a free atom or molecule in VASP, in several spin states (r²SCAN) (1 atoms): 31 s on 16 vCPUs (AMD EPYC).", "a leg of a r²SCAN trajectory in VASP, 12 runs (94 atoms): 3,386 to 6,604 s each on 16 vCPUs (AMD EPYC).", "single points in VASP (r²SCAN, r²SCAN+rVV10, PBEsol, RPBE), 2 runs (93 to 94 atoms): 382 to 833 s each on 16 vCPUs (AMD EPYC, Intel Xeon).", "single points of a free atom or molecule in VASP, in several spin states (r²SCAN, r²SCAN+rVV10, PBEsol, RPBE) (1 atoms): 41 s on 16 vCPUs (AMD EPYC).", "r²SCAN single point in VASP, with Bader's charges by critic2 (94 atoms): 478 s on 16 vCPUs (AMD EPYC).", "single points in VASP (r²SCAN, HSE06), 2 runs (93 to 94 atoms): 1,404 to 3,318 s each on 16 vCPUs (AMD EPYC, Intel Xeon).", "single points of a free atom or molecule in VASP, in several spin states (r²SCAN, HSE06) (1 atoms): 42 s on 16 vCPUs (Intel Xeon)."]}